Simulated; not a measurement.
{"series": "Responses to fields and strains: Fluorite oxides with 1 Sr on cation sites and 1 W on cation sites, in a cell of 32 formula units, stress-free", "what_changes": "the host", "about": "These values are gathered from the members' own records, and the series may have further members that aren't given here. A pair of members is compared in the methods that have both. The methods disagree on it if two put it in opposite orders, each by more than any stated margin, and it's otherwise too close to tell if one is within that margin. Signs are counted likewise. A percentage is null where the mean size is within the margin. Agreement between methods doesn't show that they're right.", "quantities": [{"quantity": "the polar phase's mean static permittivity", "methods_and_checks": ["DFT, for one domain at 0 K, from structures that the learned potential PET-MAD proposed. Each functional has its own relaxations. Against measurements, the static permittivity of stress-free cells in r²SCAN+rVV10 had errors of −31 to +145% (8 values) in HfO2 and its alloys and −11 to +27% (6 values) in ZrO2 and its alloys."], "members": [{"member": "Hf0.5Zr0.5O2", "r²SCAN+rVV10": 24.1, "r²SCAN": 25.2, "PBEsol": 25.5, "LDA": 23.7, "HSE06": 24.4}, {"member": "HfO2", "r²SCAN+rVV10": 22.1, "r²SCAN": 23.1, "PBEsol": 23.5, "LDA": 22.1, "HSE06": 22.3}, {"member": "ZrO2", "r²SCAN+rVV10": 26.4, "r²SCAN": 27.8, "PBEsol": 27.7, "LDA": 25.6, "HSE06": 27.0}], "agreement": {"margin": 0.3, "all methods": {"on_each_member's_sign": {"agree": 3, "disagree": 0}, "on_each_pair's_order": {"agree": 3, "disagree": 0}}, "r²SCAN against r²SCAN+rVV10": {"on_each_member's_sign": {"agree": 3, "disagree": 0}, "on_each_pair's_order": {"agree": 3, "disagree": 0}, "mean_difference": 1.17, "mean_absolute_difference_as_percent_of_the_mean_size": 4.8, "mean_absolute_difference_in_changes_between_members_as_percent_of_their_mean_size": 9.3}, "PBEsol against r²SCAN+rVV10": {"on_each_member's_sign": {"agree": 3, "disagree": 0}, "on_each_pair's_order": {"agree": 3, "disagree": 0}, "mean_difference": 1.37, "mean_absolute_difference_as_percent_of_the_mean_size": 5.6, "mean_absolute_difference_in_changes_between_members_as_percent_of_their_mean_size": 2.3}, "LDA against r²SCAN+rVV10": {"on_each_member's_sign": {"agree": 3, "disagree": 0}, "on_each_pair's_order": {"agree": 3, "disagree": 0}, "mean_difference": -0.4, "mean_absolute_difference_as_percent_of_the_mean_size": 1.7, "mean_absolute_difference_in_changes_between_members_as_percent_of_their_mean_size": 18.6}, "HSE06 against r²SCAN+rVV10": {"on_each_member's_sign": {"agree": 3, "disagree": 0}, "on_each_pair's_order": {"agree": 3, "disagree": 0}, "mean_difference": 0.367, "mean_absolute_difference_as_percent_of_the_mean_size": 1.5, "mean_absolute_difference_in_changes_between_members_as_percent_of_their_mean_size": 9.3}}}, {"quantity": "the polar phase's e33, in C/m²", "methods_and_checks": ["DFT, for one domain at 0 K, from structures that the learned potential PET-MAD proposed. Each functional has its own relaxations. Signs are for an axis along the polarisation, as counted from the fluorite structure. This quantity wasn't checked against measurements in HfO2 or ZrO2."], "members": [{"member": "Hf0.5Zr0.5O2", "r²SCAN+rVV10": -1.69, "r²SCAN": -1.66, "PBEsol": -1.56, "LDA": -1.71, "HSE06": -1.65}, {"member": "HfO2", "r²SCAN+rVV10": -1.51, "r²SCAN": -1.46, "PBEsol": -1.42, "LDA": -1.53, "HSE06": -1.52}, {"member": "ZrO2", "r²SCAN+rVV10": -1.88, "r²SCAN": -1.86, "PBEsol": -1.71, "LDA": -1.9, "HSE06": -1.89}], "agreement": {"margin": 0.015, "all methods": {"on_each_member's_sign": {"agree": 3, "disagree": 0}, "on_each_pair's_order": {"agree": 3, "disagree": 0}}, "r²SCAN against r²SCAN+rVV10": {"on_each_member's_sign": {"agree": 3, "disagree": 0}, "on_each_pair's_order": {"agree": 3, "disagree": 0}, "mean_difference": 0.0333, "mean_absolute_difference_as_percent_of_the_mean_size": 2.0, "mean_absolute_difference_in_changes_between_members_as_percent_of_their_mean_size": 8.1}, "PBEsol against r²SCAN+rVV10": {"on_each_member's_sign": {"agree": 3, "disagree": 0}, "on_each_pair's_order": {"agree": 3, "disagree": 0}, "mean_difference": 0.13, "mean_absolute_difference_as_percent_of_the_mean_size": 7.7, "mean_absolute_difference_in_changes_between_members_as_percent_of_their_mean_size": 21.6}, "LDA against r²SCAN+rVV10": {"on_each_member's_sign": {"agree": 3, "disagree": 0}, "on_each_pair's_order": {"agree": 3, "disagree": 0}, "mean_difference": -0.02, "mean_absolute_difference_as_percent_of_the_mean_size": 1.2, "mean_absolute_difference_in_changes_between_members_as_percent_of_their_mean_size": 0.0}, "HSE06 against r²SCAN+rVV10": {"on_each_member's_sign": {"agree": 3, "disagree": 0}, "on_each_pair's_order": {"agree": 3, "disagree": 0}, "mean_difference": 0.00667, "mean_absolute_difference_as_percent_of_the_mean_size": 1.2, "mean_absolute_difference_in_changes_between_members_as_percent_of_their_mean_size": 13.5}}}, {"quantity": "the polar phase's d33 with its plane clamped, in pm/V", "methods_and_checks": ["DFT, for one domain at 0 K, from structures that the learned potential PET-MAD proposed. Each functional has its own relaxations. Signs are for an axis along the polarisation, as counted from the fluorite structure. This quantity wasn't checked against measurements in HfO2 or ZrO2."], "members": [{"member": "Hf0.5Zr0.5O2", "r²SCAN+rVV10": -4.65, "r²SCAN": -4.53, "PBEsol": -4.45, "LDA": -4.72, "HSE06": -4.42}, {"member": "HfO2", "r²SCAN+rVV10": -3.97, "r²SCAN": -3.82, "PBEsol": -3.9, "LDA": -4.06, "HSE06": -3.93}, {"member": "ZrO2", "r²SCAN+rVV10": -5.35, "r²SCAN": -5.28, "PBEsol": -5.0, "LDA": -5.43, "HSE06": -5.21}], "agreement": {"margin": 0.05, "all methods": {"on_each_member's_sign": {"agree": 3, "disagree": 0}, "on_each_pair's_order": {"agree": 3, "disagree": 0}}, "r²SCAN against r²SCAN+rVV10": {"on_each_member's_sign": {"agree": 3, "disagree": 0}, "on_each_pair's_order": {"agree": 3, "disagree": 0}, "mean_difference": 0.113, "mean_absolute_difference_as_percent_of_the_mean_size": 2.4, "mean_absolute_difference_in_changes_between_members_as_percent_of_their_mean_size": 5.8}, "PBEsol against r²SCAN+rVV10": {"on_each_member's_sign": {"agree": 3, "disagree": 0}, "on_each_pair's_order": {"agree": 3, "disagree": 0}, "mean_difference": 0.207, "mean_absolute_difference_as_percent_of_the_mean_size": 4.4, "mean_absolute_difference_in_changes_between_members_as_percent_of_their_mean_size": 20.3}, "LDA against r²SCAN+rVV10": {"on_each_member's_sign": {"agree": 3, "disagree": 0}, "on_each_pair's_order": {"agree": 3, "disagree": 0}, "mean_difference": -0.08, "mean_absolute_difference_as_percent_of_the_mean_size": 1.7, "mean_absolute_difference_in_changes_between_members_as_percent_of_their_mean_size": 1.4}, "HSE06 against r²SCAN+rVV10": {"on_each_member's_sign": {"agree": 3, "disagree": 0}, "on_each_pair's_order": {"agree": 3, "disagree": 0}, "mean_difference": 0.137, "mean_absolute_difference_as_percent_of_the_mean_size": 2.9, "mean_absolute_difference_in_changes_between_members_as_percent_of_their_mean_size": 13.8}}}, {"quantity": "the tetragonal phase's mean static permittivity", "methods_and_checks": ["DFT, for one domain at 0 K, from structures that the learned potential PET-MAD proposed. Each functional has its own relaxations. Against measurements, the static permittivity of stress-free cells in r²SCAN+rVV10 had errors of −31 to +145% (8 values) in HfO2 and its alloys and −11 to +27% (6 values) in ZrO2 and its alloys."], "members": [{"member": "Hf0.5Zr0.5O2", "note": "In HSE06 the tetragonal cell has distorted with the cell's own period, and only 57% of the Hf and Zr that could have eight bonds keep them. That can halve its permittivity. The other methods are in a less distorted form. The tetragonal phase's ions don't respond linearly to fields of ±1 MV/cm in r²SCAN+rVV10, so its linear values may hold only for much smaller ones.", "r²SCAN+rVV10": 50.7, "PBEsol": 51.7, "LDA": 43.9, "HSE06": 44.7}, {"member": "HfO2", "note": "In every method the tetragonal cell has distorted with the cell's own period, and only 40 to 47% of the Hf and Zr that could have eight bonds keep them. That can halve its permittivity. The tetragonal phase's ions don't respond linearly to fields of ±1 MV/cm in r²SCAN+rVV10, so its linear values may hold only for much smaller ones.", "r²SCAN+rVV10": 42.2, "PBEsol": 37.8, "LDA": 31.9}, {"member": "ZrO2", "r²SCAN+rVV10": 44.5, "r²SCAN": 64.3, "PBEsol": 47.9, "LDA": 39.6}], "agreement": {"margin": 0.4, "all methods": {"on_each_member's_sign": {"agree": 3, "disagree": 0}, "on_each_pair's_order": {"agree": 3, "disagree": 0}}, "PBEsol against r²SCAN+rVV10": {"on_each_member's_sign": {"agree": 3, "disagree": 0}, "on_each_pair's_order": {"agree": 3, "disagree": 0}, "mean_difference": 0.0, "mean_absolute_difference_as_percent_of_the_mean_size": 6.4, "mean_absolute_difference_in_changes_between_members_as_percent_of_their_mean_size": 91.8}, "LDA against r²SCAN+rVV10": {"on_each_member's_sign": {"agree": 3, "disagree": 0}, "on_each_pair's_order": {"agree": 3, "disagree": 0}, "mean_difference": -7.33, "mean_absolute_difference_as_percent_of_the_mean_size": 16.0, "mean_absolute_difference_in_changes_between_members_as_percent_of_their_mean_size": 63.5}}}, {"quantity": "the monoclinic phase's mean static permittivity", "methods_and_checks": ["DFT, for one domain at 0 K, from structures that the learned potential PET-MAD proposed. Each functional has its own relaxations. Against measurements, the static permittivity of stress-free cells in r²SCAN+rVV10 had errors of −31 to +145% (8 values) in HfO2 and its alloys and −11 to +27% (6 values) in ZrO2 and its alloys."], "members": [{"member": "Hf0.5Zr0.5O2", "r²SCAN+rVV10": 19.4, "r²SCAN": 19.8, "PBEsol": 20.3, "LDA": 19.2, "HSE06": 19.1}, {"member": "HfO2", "r²SCAN+rVV10": 18.1, "r²SCAN": 18.6, "PBEsol": 19.1, "LDA": 18.2, "HSE06": 17.9}, {"member": "ZrO2", "r²SCAN+rVV10": 20.7, "r²SCAN": 21.1, "PBEsol": 21.5, "LDA": 20.2, "HSE06": 20.3}], "agreement": {"margin": 0.2, "all methods": {"on_each_member's_sign": {"agree": 3, "disagree": 0}, "on_each_pair's_order": {"agree": 3, "disagree": 0}}, "r²SCAN against r²SCAN+rVV10": {"on_each_member's_sign": {"agree": 3, "disagree": 0}, "on_each_pair's_order": {"agree": 3, "disagree": 0}, "mean_difference": 0.433, "mean_absolute_difference_as_percent_of_the_mean_size": 2.2, "mean_absolute_difference_in_changes_between_members_as_percent_of_their_mean_size": 3.8}, "PBEsol against r²SCAN+rVV10": {"on_each_member's_sign": {"agree": 3, "disagree": 0}, "on_each_pair's_order": {"agree": 3, "disagree": 0}, "mean_difference": 0.9, "mean_absolute_difference_as_percent_of_the_mean_size": 4.6, "mean_absolute_difference_in_changes_between_members_as_percent_of_their_mean_size": 7.7}, "LDA against r²SCAN+rVV10": {"on_each_member's_sign": {"agree": 3, "disagree": 0}, "on_each_pair's_order": {"agree": 3, "disagree": 0}, "mean_difference": -0.2, "mean_absolute_difference_as_percent_of_the_mean_size": 1.4, "mean_absolute_difference_in_changes_between_members_as_percent_of_their_mean_size": 23.1}, "HSE06 against r²SCAN+rVV10": {"on_each_member's_sign": {"agree": 3, "disagree": 0}, "on_each_pair's_order": {"agree": 3, "disagree": 0}, "mean_difference": -0.3, "mean_absolute_difference_as_percent_of_the_mean_size": 1.5, "mean_absolute_difference_in_changes_between_members_as_percent_of_their_mean_size": 7.7}}}]}